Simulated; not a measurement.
{"formula": "NaLa2OsO6", "space_group": "P2_1/c", "property": "a calculation that gave no result", "of": {"calculation": "magnetocrystalline anisotropy", "settings": {"functional": "r2SCAN", "self-consistent": false}}, "method": {"name": "magnetocrystalline anisotropy, for the crystal as relaxed in r²SCAN", "program": "dft"}, "notes": ["The remaining notes are on the crystal's structure and ground state.", "With spin–orbit coupling a gap in r²SCAN is usually too narrow, so it needn't be nearer the real one than the gap without.", "The magnetic orders were compared without spin–orbit coupling, which is strong on Os, and can change which is lowest.", "r²SCAN can choose the wrong magnetic order, or give one to a crystal that really has none."], "caution": "The crystal's structure or ground state is in some doubt; see the notes after the results.", "structure": {"cell": {"a": 5.619, "b": 5.951, "c": 9.771, "beta": 124.52}, "sites": [["Na", "2a", 0, 0, 0], ["La", "4e", 0.2311, 0.0641, 0.7476], ["Os", "2d", 0.5, 0, 0.5], ["O", "4e", 0.1638, 0.176, 0.4511], ["O", "4e", 0.269, 0.7215, 0.4383], ["O", "4e", 0.3765, 0.0425, 0.269]], "relaxed_in": "r²SCAN", "starting_structure": "a measured one from the Crystallography Open Database"}, "ground_state": {"method": "r²SCAN", "program": "dft", "energy_above_hull_meV_per_atom": 0, "magnetic_order": "antiferromagnetic"}, "notes_on_the_results": {"notes": ["The anisotropy is not settled, since second variation couldn't be solved, and self-consistent runs alone aren't made for an order of so low a symmetry. The finest k-mesh has 16 points, with a smearing of 0.05 eV.", "The remaining notes are on the crystal's structure and ground state.", "The ground state's band edges weren't searched for again with spin–orbit coupling, so its gap with that may be too wide.", "Without a U, the gap in r²SCAN of a compound with moments on an open d shell can be several times too narrow."]}, "run_times": {"this_calculation": ["r²SCAN single point with force-theorem magnetic anisotropy, stopped by an error (40 atoms, 16 k-points, spin-polarised): 81 s on 16 vCPUs (AMD EPYC).", "r²SCAN single point (40 atoms, 16 k-points, spin-polarised): 29 s on 16 vCPUs (AMD EPYC).", "pymatgen, Ewald sums of magnetic dipoles: 1 s on 4 vCPUs (Intel Xeon).", "Together these used 29 vCPU-minutes."]}}